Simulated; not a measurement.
{"formula": "Sc2S3", "space_group": "Fddd", "property": "relaxed structure and formation energy", "method": {"name": "r²SCAN", "program": "dft", "known_error": "On compounds other than oxides and halides in our tests, it missed measured formation enthalpies by 0.06 eV per atom and volumes by 1.6% on average. Its competing phases and elements may have used one too. Put on one zero, their energies agreed within 0.13 meV per atom in nine of ten, but about one magnetic run in fifty ended in another state."}, "notes": ["A learned potential took the relaxation's first steps, and DFT finished it. No distortion of lower symmetry was looked for, except any that an order of spins or orbitals brings, so the crystal may be unstable against one.", "The hull is built from a list of measured and predicted phases of these elements, in the same method. Most of those were relaxed by a learned potential and then loosely by DFT, which in a few left the potential's cell as it was.", "In our tests the cohesive energies of 22 transition metals missed by 0.4 eV per atom on average, and a compound carries its elements' errors in proportion.", "A label such as Sc1 counts that element's sites, in the structure's order.", "The formation energy is relative to hcp Sc (ferromagnetic in r²SCAN, unlike the real metal; the moments lower that metal by about 40 meV per Sc atom) and orthorhombic S₈.", "The gap in r²SCAN is typically 20 to 30% too narrow, by our tests."], "values": {"formation_energy_eV_per_atom": -2.197, "energy_above_hull_meV_per_atom": 0, "cohesive_energy_eV_per_atom": 5.58, "band_gap_eV": 1.38, "gap_is_direct": false, "least_direct_gap_eV": 1.41, "density_g_per_cm3": 2.89, "volume_Å3_per_atom": 21.36, "magnetic_order": "none", "dimensions_of_bonding": 3, "is_polar": false, "nearest_neighbours_Å": {"Sc–S": 2.56}, "neighbours": {"Sc1": "6 S (2 at 2.56, 2 at 2.57 and 2 at 2.61 Å) [ScS₆ octahedron, angles 87 to 93°]", "Sc2": "6 S (2 at 2.57, 2 at 2.58 and 2 at 2.61 Å) [ScS₆ octahedron, angles 87 to 96°]", "S1": "4 Sc (2 at 2.57 and 2 at 2.61 Å)", "S2": "4 Sc at 2.56 to 2.61 Å"}, "shortest_distances_of_other_pairs_Å": {"Sc–Sc": 3.67}, "lowest_mixture_of_other_formulas": [{"formula": "Sc5S7", "space_group": "C2/m", "share_of_atoms": 0.96, "formation_energy_eV_per_atom": -2.158, "structure_is_by_analogy": true}, {"formula": "S", "share_of_atoms": 0.04}], "energy_above_that_mixture_meV_per_atom": -126}, "measured": ["The measured optical gap is 2.53 eV, at an unstated temperature, by diffuse reflectance, on a powder, taken here to be of the form with space group Fddd (Azarapin et al., European Journal of Inorganic Chemistry, 2021).", "Measured: band gap 2.8 eV.", "Measured: band gap 2.78 eV.", "Measured: band gap 2.53 eV (powder, diffuse reflection spectroscopy).", "Measured: cohesive energy 5.71 eV per atom (heats of formation).", "Measured: density 2.96 g/cm³ (orthorhombic, powder, x-ray diffraction).", "Measured: density 2.91 g/cm³ (orthorhombic, 298 K).", "Measured: density 2.89 g/cm³ (pycnometer).", "Measured: formation enthalpy -1171.5 kJ/mol (298 K)."], "structure": {"origin_choice": 2, "cell": {"a": 7.414, "b": 10.418, "c": 22.121}, "sites": [["Sc", "16g", 0.125, 0.125, 0.0414], ["Sc", "16g", 0.125, 0.125, 0.3775], ["S", "16e", 0.3654, 0.125, 0.125], ["S", "32h", 0.1166, 0.3702, 0.2056]], "relaxed_in": "r²SCAN", "before_relaxation": {"source": "a calculated one from the Materials Project", "space_group": "Fddd", "origin_choice": 2, "cell": {"a": 7.424, "b": 10.428, "c": 22.147}, "sites": [["Sc", "16g", 0.125, 0.125, 0.0414], ["Sc", "16g", 0.125, 0.125, 0.3772], ["S", "16e", 0.3653, 0.125, 0.125], ["S", "32h", 0.1168, 0.3704, 0.2056]]}}, "notes_on_the_results": {"notes": ["Through its 6 S, Sc1 shares edges with 8 Sc, and corners with 2 Sc (Sc–S–Sc 175°). Through its 6 S, Sc2 shares edges with 7 Sc, and corners with 4 Sc (Sc–S–Sc 175 to 177°).", "Another structure of this formula, one from the Materials Project in space group C2/m, lies 4 meV per atom above the crystal, which counts as a tie, and has nearly the same volume.", "The relaxed crystal is itself among the listed phases, one from the Materials Project, and the Materials Project or the COD lists a sample in its space group.", "No moments survive from a start with parallel spins.", "The band gap is indirect, from Γ to the zone-boundary point k = (0, 1, 0). The least direct gap lies at Γ. Here k is in the reciprocal axes of the conventional cell."]}, "run_times": {"relaxation_and_ground_state": ["r²SCAN single point, 2 runs (20 atoms): 14 s (24 k-points, spin-polarised) and 22 s (96 k-points) on 16 vCPUs (Intel Xeon).", "r²SCAN relaxation (20 atoms, 24 k-points, 4 steps): 23 s on 16 vCPUs (Intel Xeon).", "r²SCAN single point with band energies, 2 runs (20 atoms, 24 k-points): 12 s (bands at 18 k-points) and 27 s (bands at 53 k-points) on 16 vCPUs (Intel Xeon).", "r²SCAN single point with band energies (20 atoms, 24 k-points, bands at 10 k-points): 25 s on 4 vCPUs (Intel Xeon).", "Together these used 28 vCPU-minutes."]}}